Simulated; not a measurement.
{"formula": "Ba2Cu2TeSF2", "space_group": "P4mm", "property": "lattice thermal conductivity", "of": {"temperature_K": 300}, "method": {"name": "harmonic phonons by finite displacements in r²SCAN", "program": "Our DFT code for the forces and phonopy 4.13 for the interpolation, with our own scripts for the force constants and sums", "known_error": "In our tests of r²SCAN, 11 of 136 crystals with a measured structure had an imaginary mode, and in 7 crystals whose lowest mode was at 20i to 73i cm⁻¹, VASP's lay within 9 cm⁻¹ of it."}, "notes": ["The values leave out spin–orbit coupling.", "The remaining notes are on the crystal's structure and ground state.", "r²SCAN puts Cu's and Ag's filled d levels too high, so such a compound's gap is typically 0.6 to 1.1 eV too narrow, and can close."], "caution": "Some of these results are doubtful; see the notes after them.", "structure": {"cell": {"a": 4.242, "c": 9.36}, "sites": [["Ba", "1a", 0, 0, 0], ["Ba", "1b", 0.5, 0.5, 0.3331], ["Cu", "2c", 0.5, 0, 0.7016], ["Te", "1a", 0, 0, 0.5314], ["S", "1b", 0.5, 0.5, 0.8347], ["F", "2c", 0.5, 0, 0.1684]], "relaxed_in": "r²SCAN", "starting_structure": "a calculated one from the Open Quantum Materials Database"}, "values": {"conductivity_W_per_m_K": null}, "ground_state": {"method": "r²SCAN", "program": "our DFT code", "energy_above_hull_meV_per_atom": 20, "magnetic_order": "none"}, "notes_on_the_results": {"notes": ["No conductivity was calculated, since the Boltzmann equation needs every phonon to be real.", "There are imaginary modes at 6 of the 12 wavevectors that were calculated. The lowest calculated mode is 32i cm⁻¹ at Z. It has 81% of its kinetic energy on Cu, and moves the atoms mostly perpendicular to c. Cu moves furthest. So the crystal would distort at 0 K, unless zero-point motion prevents it. Heat can make such a structure stable, which harmonic phonons can't show."]}, "run_times": {"this_property": ["Our DFT code, r²SCAN single point, 13 runs (8 atoms, 128 k-points): 8 to 24 s each on 4 vCPUs, summing to 3.5 min.", "Our DFT code, r²SCAN single point, 72 runs: from 8 s (16 atoms, 64 k-points) to 35 s (32 atoms, 32 k-points) on 16 vCPUs (AMD EPYC), summing to 24 min.", "Our DFT code, r²SCAN DFPT permittivity and Born charges with their ground state (8 atoms, 100 k-points, further k-points of its own for the field's response): 36 s on 4 vCPUs (AMD EPYC).", "phonopy, phonon spectrum and thermal properties from given force constants (8 atoms): 1 s on 4 vCPUs (AMD EPYC).", "phonopy, phonon density of states from given force constants (8 atoms): 2 s on 4 vCPUs (AMD EPYC).", "Together these used 6.7 vCPU-hours."]}}